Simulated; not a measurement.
{"formula": "RbCeRhS3", "space_group": "P2_1/m", "property": "relaxed structure and formation energy", "method": {"name": "r²SCAN+rVV10", "program": "dft", "known_error": "On compounds with a large volume per atom in our tests, it missed measured formation enthalpies by 0.06 eV per atom and volumes by 1.7% on average. Its competing phases and elements may have used any of our builds. Put on one zero, their energies agreed within 0.13 meV per atom in nine of ten, but about one magnetic run in fifty ended in another state."}, "notes": ["A learned potential took the relaxation's first steps, and DFT finished it. No distortion of lower symmetry was looked for, except any that an order of spins or orbitals brings, so the crystal may be unstable against one.", "The hull is built from a list of measured and predicted phases of these elements, in the same method. Most of those were relaxed by a learned potential and then loosely by DFT, which in a few left the potential's cell as it was.", "In our tests the cohesive energies of 22 transition metals missed by 0.4 eV per atom on average, and a compound carries its elements' errors in proportion.", "The states at the Fermi level are averaged over about 0.1 eV.", "A label such as S1 counts that element's sites, in the structure's order.", "The formation energy is relative to bcc Rb, fcc Ce, fcc Rh and orthorhombic S₈.", "Our list of phases has no other structure of this formula, so none was compared.", "r²SCAN leaves the 4f electron of trivalent Ce at the Fermi level, which can make an insulator a metal. A partly filled 4f shell has several states in r²SCAN, and a calculation can end in one that is up to 0.1 eV per atom above the lowest.", "The moment on Ce is the spin alone, without the orbital moment, which opposes the spin and is usually larger."], "caution": "Some of these results are doubtful; see the notes after them.", "structure": {"cell": {"a": 8.954, "b": 4.024, "c": 9.261, "beta": 107.49}, "sites": [["Rb", "2e", 0.1967, 0.25, 0.235], ["Ce", "2e", 0.6772, 0.25, 0.1607], ["Rh", "2e", 0.0842, 0.25, 0.5866], ["S", "2e", 0.1237, 0.25, 0.8556], ["S", "2e", 0.5418, 0.25, 0.8457], ["S", "2e", 0.8121, 0.25, 0.4688]], "relaxed_in": "r²SCAN+rVV10", "before_relaxation": {"source": "a calculated one from the Alexandria database", "space_group": "P2_1/m", "cell": {"a": 9.014, "b": 4.068, "c": 9.448, "beta": 108.04}, "sites": [["Rb", "2e", 0.1994, 0.25, 0.2365], ["Ce", "2e", 0.6782, 0.25, 0.1594], ["Rh", "2e", 0.0839, 0.25, 0.5881], ["S", "2e", 0.1269, 0.25, 0.8546], ["S", "2e", 0.5392, 0.25, 0.8491], ["S", "2e", 0.8112, 0.25, 0.4644]]}}, "values": {"formation_energy_eV_per_atom": -1.468, "energy_above_hull_meV_per_atom": 145, "cohesive_energy_eV_per_atom": 4.84, "band_gap_eV": 0.0, "states_at_fermi_level_per_eV_per_atom": 0.47, "unenhanced_sommerfeld_coefficient_mJ_per_K2_per_mol_of_atoms": 1.1, "density_g_per_cm3": 4.43, "volume_Å3_per_atom": 26.52, "magnetic_order": "antiferromagnetic", "kind_of_order_is_decided_in_this_method": true, "net_moment_μB_per_formula_unit": 0.0, "dimensions_of_bonding": 3, "is_polar": false, "nearest_neighbours_Å": {"Rh–S": 2.34, "Ce–S": 2.72, "Rb–S": 3.34}, "neighbours": {"Rb": "7 S at 3.34 to 3.42 Å", "Ce": "6 S (2 at 2.72, 1 at 2.74 and 3 at 2.80 Å) and 2 Rh at 3.33 Å [CeS₆ octahedron, angles 84 to 96°]", "Rh": "4 S (2 at 2.34, 1 at 2.35 and 1 at 2.41 Å), 2 Rh at 2.73 Å and 2 Ce at 3.33 Å [RhS₄ tetrahedron, angles 106 to 119°]", "S1": "1 Rh at 2.41 Å, 2 Ce at 2.72 Å and 3 Rb (1 at 3.38 and 2 at 3.40 Å)", "S2": "3 Ce at 2.80 Å and 2 Rb at 3.34 Å", "S3": "3 Rh (2 at 2.34 and 1 at 2.35 Å), 1 Ce at 2.74 Å and 2 Rb at 3.42 Å"}, "shortest_distances_of_other_pairs_Å": {"Rb–Rh": 3.69}, "lowest_mixture_of_other_formulas": [{"formula": "RbCeS2", "space_group": "R-3m", "share_of_atoms": 0.667, "formation_energy_eV_per_atom": -2.128, "structure_is_from": "the Materials Project"}, {"formula": "Rh17S15", "space_group": "Pm-3m", "share_of_atoms": 0.232, "formation_energy_eV_per_atom": -0.563, "structure_is_from": "the Materials Project"}, {"formula": "Rh3S4", "space_group": "C2/m", "share_of_atoms": 0.101, "formation_energy_eV_per_atom": -0.633, "structure_is_from": "the Materials Project"}], "energy_above_that_mixture_meV_per_atom": 145}, "notes_on_the_results": {"notes": ["Through its 6 S, Ce shares edges with 4 Ce and 2 Rh, and a corner with 1 Rh. Through its 4 S, Rh shares edges with 2 Ce and 2 Rh, and corners with 1 Ce and 2 Rh (Rh–S–Rh 119°). That count leaves out Rb.", "DFT often gives a metal weak moments that the real one lacks, so this one's may not be real."]}, "run_times": {"relaxation_and_ground_state": ["The learned potential PET-MAD, first guess at the structure, which DFT may not use (12 atoms): 9 s on 4 vCPUs (AMD EPYC).", "r²SCAN+rVV10 single point (12 atoms, 36 k-points, spin-polarised): 27 s on 4 vCPUs (Intel Xeon).", "r²SCAN+rVV10 single point, 16 runs: from 9 s (12 atoms, 160 k-points, spin-polarised, light settings) to 4.4 min (24 atoms, 72 k-points, spin-polarised, light settings) on 16 vCPUs, summing to 12 min.", "r²SCAN+rVV10 relaxation, 5 runs (spin-polarised): from 30 s (24 atoms, 72 k-points, 5 steps) to 2.2 min (12 atoms, 288 k-points, 7 steps) on 16 vCPUs, summing to 6.8 min.", "r²SCAN+rVV10 single point with band energies (24 atoms, 144 k-points, bands at 131 k-points, spin-polarised): 64 s on 16 vCPUs (AMD EPYC).", "Together these used 5.2 vCPU-hours."]}}